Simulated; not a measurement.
{"formula": "Cu3MgScSe4", "space_group": "P-43m", "property": "lattice thermal conductivity", "of": {"temperature_K": 300}, "method": {"name": "the phonons' Boltzmann equation with three-phonon, four-phonon and isotope scattering, and wave-like tunnelling between branches, on forces from r²SCAN", "program": "The DFT code, phono3py 4.13 and FourPhonon 1.3, with our own scripts for the force constants", "known_error": "In our test of r²SCAN near 300 K on 44 crystals that are bonded in three dimensions, it lay typically 13% above single crystals' measured values and 50% above polycrystals', and one in ten was off by a factor of 2."}, "notes": ["The crystal is taken as perfectly ordered, and any mixing of its elements on one kind of site, as in a solid solution, would usually lower the conductivity, and greatly if their masses differ widely.", "The conductivity is a mean over directions, for the perfect lattice as it is at 0 K, whether or not that survives to this temperature.", "The force constants were fitted to the forces in 72 randomly displaced supercells, with Born charges found by perturbation theory with r²SCAN.", "The strongest bonds set the cubic forces' share, which says little of a loosely held atom.", "The carriers' medians are weighted by the heat that each mode carries, and that of the free path needn't be the product of the other two. These medians follow whichever modes still carry the heat, so more scattering can raise them.", "Branches are counted from the lowest at each wavevector.", "The phonons' mesh has 1,331 wavevectors, and a listed mode's share of the heat is that of all its equivalent wavevectors together. The modes nearest Γ also stand for the longer waves that the mesh misses, so their shares, and those of the lowest frequencies, depend on the mesh.", "Tunnelling between branches is in the conductivity, and is left out of the shares of the heat and of the medians.", "Wavevectors q are in the reciprocal axes of the conventional cell.", "The remaining notes are on the crystal's structure and ground state.", "r²SCAN puts Cu's and Ag's filled d levels too high, so such a compound's gap is typically 0.6 to 1.1 eV too narrow, and can close."], "structure": {"cell": {"a": 5.816}, "sites": [["Cu", "3c", 0, 0.5, 0.5], ["Mg", "1a", 0, 0, 0], ["Sc", "1b", 0.5, 0.5, 0.5], ["Se", "4e", 0.252, 0.252, 0.252]], "relaxed_in": "r²SCAN", "starting_structure": "a calculated one from the Alexandria database"}, "values": {"conductivity_W_per_m_K": 2.3, "isotopically_pure_conductivity_W_per_m_K": 2.3, "conductivity_in_100_nm_grains_W_per_m_K": 1.3, "frequency_below_which_heat_is_carried_in_100_nm_grains_cm-1": {"50%": 43, "90%": 142}, "percent_of_heat_by_the_lowest_three_branches_in_100_nm_grains": 75, "lattice_thermal_diffusivity_mm2_per_s": 1.3, "isochoric_heat_capacity_MJ_per_m3_K": 1.79, "heat_carriers": {"median_free_path_nm": 61, "median_speed_km_per_s": 2.0, "median_lifetime_ps": 24, "percent_of_heat_capacity_that_carries_half_the_heat": 0.28}, "frequency_below_which_heat_is_carried_cm-1": {"50%": 24, "90%": 80}, "percent_of_heat_by_frequency_cm-1": {"0 to 20": 35, "20 to 40": 32, "40 to 60": 20, "60 to 80": 3, "80 to 100": 2, "100 to 120": 1, "120 to 140": 2, "140 to 160": 1, "over 160": 5}, "percent_of_heat_by_branch": {"1": 29, "2": 32, "3": 26, "4": 1, "5": 1, "6": 2, "7 to 27": 10}, "modes_that_carry_the_most_heat": [{"branch": 3, "at": "q = (1/11, 0, 0)", "equivalent_wavevectors": 6, "frequency_cm-1": 22, "speed_km_per_s": 4.2, "lifetime_ps": 83, "percent_of_heat": 11.6}, {"branch": 2, "at": "q = (1/11, 1/11, 0)", "equivalent_wavevectors": 12, "frequency_cm-1": 17, "speed_km_per_s": 2.2, "lifetime_ps": 160, "percent_of_heat": 10.5}, {"branch": 1, "at": "q = (1/11, 1/11, 0)", "equivalent_wavevectors": 12, "frequency_cm-1": 15, "speed_km_per_s": 2.0, "lifetime_ps": 170, "percent_of_heat": 9.4}, {"branch": 1, "at": "q = (1/11, 0, 0)", "equivalent_wavevectors": 6, "frequency_cm-1": 11, "speed_km_per_s": 2.2, "lifetime_ps": 110, "percent_of_heat": 4.0}, {"branch": 2, "at": "q = (1/11, 0, 0)", "equivalent_wavevectors": 6, "frequency_cm-1": 11, "speed_km_per_s": 2.2, "lifetime_ps": 110, "percent_of_heat": 4.0}, {"branch": 2, "at": "q = (1/11, 1/11, 1/11)", "equivalent_wavevectors": 8, "frequency_cm-1": 19, "speed_km_per_s": 2.0, "lifetime_ps": 110, "percent_of_heat": 3.5}, {"branch": 1, "at": "q = (1/11, 1/11, 1/11)", "equivalent_wavevectors": 8, "frequency_cm-1": 19, "speed_km_per_s": 2.0, "lifetime_ps": 110, "percent_of_heat": 3.5}, {"branch": 3, "at": "q = (1/11, 1/11, 0)", "equivalent_wavevectors": 12, "frequency_cm-1": 31, "speed_km_per_s": 3.9, "lifetime_ps": 16, "percent_of_heat": 3.4}], "heat_capacity_weighted_anharmonic_linewidth_percent_of_frequency": 3.8, "that_linewidth_without_four_phonon_scattering_percent": 2.0, "cubic_forces_at_classical_thermal_displacements_percent_of_harmonic": 22, "four_phonon_percent_of_heat_carrying_phonons_scattering": 14, "tunnelling_percent_of_conductivity": 6}, "ground_state": {"method": "r²SCAN", "program": "dft", "energy_above_hull_meV_per_atom": 96, "magnetic_order": "none"}, "notes_on_the_results": {"notes": ["The conductivity would be 18% higher without four-phonon scattering, and unchanged in the relaxation-time approximation.", "Our own correction for the longest sound waves, which phono3py's mesh samples poorly, gives 17% of the conductivity.", "The grains' walls are taken to scatter every phonon. The conductivity in grains includes 0.13 W/(m K) of tunnelling, which was calculated again with the walls' scattering added to the modes' widths.", "Tunnelling isn't calculated again for the mean values without four-phonon scattering and with one isotope of each element, but is held at 0.13 W/(m K).", "By the fitted force constants, the lowest optical mode at Γ is 62 cm⁻¹, with 71% of its kinetic energy on Cu and 29% on Se; and the lowest mode of the waves that double the cell, at R, is 36 cm⁻¹, with 54% of its kinetic energy on Cu and 46% on Se. Under 40 cm⁻¹ the fit can be off by tens of cm⁻¹, and can hide a weak instability. A mode can be low because its atoms are heavy, so these shares needn't show which atom is held most loosely.", "A separate calculation of its harmonic spectrum, by frozen waves, found no imaginary mode at its own wavevectors."]}, "run_times": {"this_property": ["Drawing of randomly displaced supercells: 1 s on 4 vCPUs (AMD EPYC).", "r²SCAN single point, 44 runs: from 8 s (45 atoms, 6 k-points) to 34 s (45 atoms, 9 k-points) on 16 vCPUs, summing to 15 min.", "r²SCAN single point, 32 runs: from 22 s (27 atoms, 9 k-points) to 70 s (27 atoms, 12 k-points) on 4 vCPUs (Intel Xeon), summing to 22 min.", "r²SCAN DFPT permittivity and Born charges with their ground state (9 atoms, 5×5×5 k-mesh, further k-points of its own for the field's response): 16 s on 16 vCPUs (Intel Xeon).", "phono3py and FourPhonon, phonon Boltzmann transport with three-phonon scattering and randomly sampled four-phonon processes, after a fit of force constants to given forces (9 atoms, 1,331 three-phonon q-points): 55 s on 16 vCPUs (Intel Xeon).", "Together these used 5.8 vCPU-hours."]}}